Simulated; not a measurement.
{"formula": "CaBi3O(PO4)3", "space_group": "P2_1/m", "property": "orbital make-up of the electronic states", "method": {"name": "r²SCAN, with Löwdin's projections of the states", "program": "our DFT code", "known_error": "In our tests on 61 crystals, our DFT code and VASP agreed within 0.05 eV on a centre and 1 point on a share nine times in ten, but another choice of orbitals often changes a share by 10 to 60% of itself, and typically moves a centre by 0.1 eV, or by 0.3 for an early metal's d and 0.7 for a metal's p."}, "notes": ["Our DFT code projects the states on free atoms' orbitals, made orthogonal by Löwdin's method, and our own script averages over energy, so counts and shares are approximate.", "A shell's centre is the mean energy of the middle 80% of its filled states, over all its element's atoms, and its marks are the means around their 10% and 90% points. Its count includes its share of the bonds, so a formally empty shell has one too.", "What a shell has below the lowest energy that is counted, as in the 2s bands of N, O and F, is left out, so its count can be short.", "Energies are from the valence-band top, and states are counted down to −12 eV, or −17 for Bi 6s. A shell may have gaps between its marks, so its centre is a mean and needn't be a level. Weight in a distant band can pull a mark far out, and the centre too.", "The shares of the highest filled and the lowest empty state are means over any states that are degenerate with them. Those within 0.3 eV can differ, since a flatter band nearby can outweigh that state.", "The rest of the states lies in shells that aren't named, such as most elements' outer s, or in no orbital, as between the atoms. Most metals' empty p shells aren't projected on, so their neighbours' counts and shares take in part of that weight.", "The empty d shell of Ca is projected on for the shares, and not for the counts.", "The d shell of Ca is wide enough to take in part of the neighbours' states, so its weight in the filled states can be too high.", "These states are calculated without spin–orbit coupling, which would split Bi 6p.", "The remaining notes are on the crystal's structure and ground state.", "With spin–orbit coupling a gap in r²SCAN is usually too narrow, so it needn't be nearer the real one than the gap without."], "caution": "The crystal's structure or ground state is in some doubt; see the notes after the results.", "structure": {"cell": {"a": 7.224, "b": 7.052, "c": 11.51, "beta": 97.96}, "sites": [["Ca", "2e", 0.3588, 0.25, 0.8182], ["Bi", "2a", 0, 0, 0], ["Bi", "2e", 0.2754, 0.25, 0.2556], ["Bi", "2e", 0.7582, 0.25, 0.4382], ["P", "2e", 0.266, 0.25, 0.5388], ["P", "2e", 0.6563, 0.25, 0.1137], ["P", "2e", 0.777, 0.25, 0.753], ["O", "2e", 0.0882, 0.25, 0.4465], ["O", "2e", 0.1678, 0.25, 0.0771], ["O", "2e", 0.4367, 0.25, 0.4693], ["O", "2e", 0.5242, 0.25, 0.0015], ["O", "2e", 0.5628, 0.25, 0.2295], ["O", "2e", 0.8415, 0.25, 0.6316], ["O", "2e", 0.9555, 0.25, 0.8482], ["O", "4f", 0.221, 0.5682, 0.8731], ["O", "4f", 0.2724, 0.0751, 0.6193], ["O", "4f", 0.3414, 0.5751, 0.2272]], "relaxed_in": "r²SCAN", "starting_structure": "a calculated one from the Alexandria database"}, "values": {"filled_shells": {"Bi 6s": {"electrons_per_atom": 1.8, "centre_eV": -8.65, "lower_mark_eV": -11.2, "upper_mark_eV": -1.3}, "Bi 6p": {"electrons_per_atom": 1.2, "centre_eV": -4.99, "lower_mark_eV": -7.8, "upper_mark_eV": -2.2}, "P 3p": {"electrons_per_atom": 1.1, "centre_eV": -5.85, "lower_mark_eV": -7.1, "upper_mark_eV": -3.6}, "O 2p": {"electrons_per_atom": 5.1, "centre_eV": -3.64, "lower_mark_eV": -7.2, "upper_mark_eV": -1.4}}, "shares_within_0.3_eV_of_the_valence_band_top_percent": {"O 2p": 76, "Bi 6s": 19, "Bi 6p": 2, "the rest": 2}, "shares_within_0.3_eV_of_the_conduction_band_bottom_percent": {"Bi 6p": 73, "O 2p": 16, "Ca 3d": 1, "P 3p": 1, "the rest": 9}, "shares_of_the_highest_filled_state_percent": {"O 2p": 78, "Bi 6s": 19, "the rest": 2}, "shares_of_the_lowest_empty_state_percent": {"Bi 6p": 74, "O 2p": 13, "Ca 3d": 1, "P 3p": 1, "the rest": 10}}, "ground_state": {"method": "r²SCAN", "program": "our DFT code", "energy_above_hull_meV_per_atom": 95, "magnetic_order": "none"}, "notes_on_the_results": {"notes": ["The remaining notes are on the crystal's structure and ground state.", "The ground state's band edges weren't searched for again with spin–orbit coupling, so its gap with that may be too wide.", "Without spin–orbit coupling, a wide gap in r²SCAN of an oxide of Bi is typically within about 10% of the measured edge of absorption."]}, "run_times": {"this_property": ["Our DFT code, r²SCAN single point with density of states, 2 runs (40 atoms, 48 k-points, 320-point k-mesh for the density of states): 98 s to 2.0 min each on 16 vCPUs (AMD EPYC).", "Of these, the runs added for the analysis of the shells (methods run: r²SCAN) used 26 vCPU-minutes.", "Of these, the runs added for the analysis of the band edges (methods run: r²SCAN) used 32 vCPU-minutes.", "A calculation may also rest on runs that weren't added for it."]}}